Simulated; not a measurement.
{"formula": "TlRh(CO3)2", "space_group": "R-3", "property": "effective masses", "method": {"name": "r²SCAN without spin–orbit coupling or phonons, as the bare bands' conductivity masses, averaged over each edge's carriers at 300 K", "program": "The DFT code and BoltzTraP2 26.3.1"}, "notes": ["A carrier's mass is the harmonic mean over directions.", "The distance to the next band is the least at one k-point, among the states within 0.1 eV of the edge.", "Coordinates of k are in the reciprocal axes of the conventional cell.", "The remaining notes are on the crystal's structure and ground state.", "In our tests on compounds of Rh, Ir, Pd, Pt or Au with oxygen or a halogen, the gap in r²SCAN was typically 30 to 50% narrower than HSE06's, which may itself be too wide."], "caution": "Some of these results are doubtful; see the notes after them.", "structure": {"cell": {"a": 4.753, "c": 19.753}, "sites": [["Tl", "3a", 0, 0, 0], ["Rh", "3b", 0, 0, 0.5], ["C", "6c", 0, 0, 0.2227], ["O", "18f", 0.0232, 0.2812, 0.225]], "relaxed_in": "r²SCAN", "starting_structure": "a calculated one from the Alexandria database"}, "values": {"electron_mass_mₑ": 6.2, "electron_masses_by_direction_mₑ": {"in the ab plane": 4.4, "along c": 34}, "electron_density_of_states_mass_mₑ": 17, "effective_density_of_conduction_states_at_300_K_per_cm3": 1.7e+21, "conduction_bottom_at": "near k = (0.04, 0.42, 0.02)", "distance_to_the_next_conduction_band_eV": 0.16, "hole_mass_mₑ": 1.7, "hole_masses_by_direction_mₑ": {"in the ab plane": 1.6, "along c": 2.0}, "hole_density_of_states_mass_mₑ": 3.6, "effective_density_of_valence_states_at_300_K_per_cm3": 1.7e+20, "valence_top_at": "zone-boundary point k = (0, 0.5, 1)", "distance_to_the_next_valence_band_eV": 0.37}, "ground_state": {"method": "r²SCAN", "program": "dft", "energy_above_hull_meV_per_atom": 0, "magnetic_order": "none"}, "notes_on_the_results": {"notes": ["HSE06 puts the conduction bottom at zone-boundary point k = (0.5, 0, 0.5), so the electrons' masses may differ from these."], "on_the_method": {"known_error": "We have no test on bands as narrow as its electrons', whose masses depend strongly on the functional, and whose real carriers often hop as small polarons."}}, "run_times": {"this_property": ["r²SCAN single point with band energies, 2 runs (10 atoms, 81 k-points): 4 s (bands at 1 k-point) and 22 s (bands at 86 k-points) on 4 vCPUs.", "r²SCAN single point with band energies, 4 runs (10 atoms, 81 k-points): from 5 s (bands at 270 k-points) to 11 s (bands at 291 k-points) on 16 vCPUs, summing to 31 s.", "BoltzTraP2, band interpolation and Boltzmann transport (10 atoms, 4 bands, 611 irreducible k-points): 11 s on 4 vCPUs (AMD EPYC).", "Together these used 11 vCPU-minutes."]}}